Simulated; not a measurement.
{"formula": "Ca2MgPt4Sb3", "space_group": "P-4m2", "property": "plasma frequency and Fermi velocity", "method": {"name": "r²SCAN", "program": "The DFT code and BoltzTraP2 26.3.1", "known_error": "In our tests on 28 metals, its plasma frequencies missed the measured ones by 13% in the median and were mostly too high, most of all in the magnets Fe and FeSn, at 1.7 and 2.6 times the measured."}, "notes": ["BoltzTraP2 interpolated the bands from 594 irreducible k-points. The sums over the Fermi surface are at 300 K, without spin–orbit coupling. The plasma frequency is Drude's, unscreened. All electrons are taken to have one mean free path λ, which isn't calculated. Correlations that make electrons heavier are left out."], "structure": {"cell": {"a": 4.481, "c": 10.878}, "sites": [["Ca", "2g", 0, 0.5, 0.2615], ["Mg", "1a", 0, 0, 0], ["Pt", "1c", 0.5, 0.5, 0.5], ["Pt", "1d", 0, 0, 0.5], ["Pt", "2g", 0, 0.5, 0.8679], ["Sb", "1b", 0.5, 0.5, 0], ["Sb", "2g", 0, 0.5, 0.632]], "relaxed_in": "r²SCAN", "starting_structure": "a calculated one from the Alexandria database"}, "values": {"plasma_frequency_eV": 4.42, "rms_fermi_velocity_1e5_m_per_s": 6.28, "resistivity_times_mean_free_path_1e-16_ohm_m2": 16.4, "lowest_plasma_frequency_eV": 4.35, "highest_plasma_frequency_eV": 4.55, "resistivity_times_mean_free_path_along_best_axis_1e-16_ohm_m2": 16.0, "resistivity_times_mean_free_path_along_worst_axis_1e-16_ohm_m2": 17.2}, "ground_state": {"method": "r²SCAN", "program": "dft", "energy_above_hull_meV_per_atom": 76, "magnetic_order": "none"}, "notes_on_the_results": {"notes": ["The plasma frequency is 4.35 eV in the ab plane and 4.55 along c, with a root mean square of 4.42. On their own k-mesh, these sums have 0.41 states per eV and atom at the Fermi level.", "The resistivity times λ is 16.0 × 10⁻¹⁶ Ω m² in the ab plane and 17.2 along c, with a harmonic mean of 16.4."]}, "run_times": {"this_property": ["r²SCAN single point with band energies (10 atoms, 196 k-points, bands at 50 k-points): 56 s on 4 vCPUs (Intel Xeon).", "r²SCAN single point with band energies, 6 runs (10 atoms, 196 k-points): from 17 s (bands at 594 k-points) to 56 s (bands at 320 k-points) on 16 vCPUs, summing to 2.9 min.", "BoltzTraP2, band interpolation and Boltzmann transport, 4 runs (10 atoms, 7 bands): from 6 s (50 irreducible k-points) to 10 s (594 irreducible k-points) on 4 vCPUs (AMD EPYC), summing to 30 s.", "Together these used 51 vCPU-minutes."]}}